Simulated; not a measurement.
{"material": "amorphous SiO₂/largely crystalline HfO₂ with an oxide layer of 50% Sn and 50% Te", "family": "dipole layers between amorphous silica and largely crystalline hafnia", "design": {"dopant": "Sn", "codopant": "Te", "share": 50}, "added_cations_1e14_per_cm2": {"Sn": 3.63, "Te": 3.63}, "method": "Learned potentials made this structure. NEP89 quenched the two films, and PET-MAD relaxed them, and then, with every mass set to 25 u, melted the middle of the stack at 5000 K, held it at 3200 K for 4.5 ps, cooled it to 1400 K in 9 ps and then to 100 K, and relaxed it. r²SCAN at 500 eV (PAW, Γ point, dipole correction) then relaxed it for up to 12 steps, towards 0.12 eV/Å. Atoms tagged 0 stayed where the potentials put them, and those tagged 2 moved as one body. The undoped stacks' and crystalline oxides' values were calculated beforehand in the DFT code, with the same PAW files. A threshold shift is the vacuum step of a blank, which is the same stack with a layer of HfO₂, less this stack's.", "check_against_measurements": "This method missed its check: for six elements, differences between mean shifts were 0.32 V off, where 0.25 was allowed and predicting no change gives 0.44. That supports a large change's direction, and not its size. The other quantities are unchecked. No measured shift was compared for Sn. No measured shift was compared for Te.", "limits": "There is no silicon channel, gate metal or fixed charge, and the layer was put at the interface by hand. The potentials have no explicit long-range electrostatics. PET-MAD's energies favour large dipoles more than r²SCAN's do, so it probably exaggerates differences between layers. The slab's free faces can set its gap. The melt's height is fixed by an assumed volume for each oxide, which the added thickness mostly repeats.", "note": "This is one small glass. Its step scatters from glass to glass by 0.6 to 1.2 V, depending on the layer, so only the mean of many is a prediction. A state's shares are as the DFT code divides it among the atoms, and another division would give other shares.", "zero_of_the_shifts": "The blank only adds HfO₂ to HfO₂, which should shift nothing, yet its vacuum step lies 0.26 ± 0.05 V from that of the stack with no layer, for an unknown cause. So the zero of these shifts is unsure by about that much, and those from the blank were mostly more negative than the measured ones.", "threshold_shift_of_all_cells_V": {"mean": -0.39, "standard_error": 0.078, "cells": 126, "mean_from_the_stack_with_no_layer": -0.134}, "r2SCAN": {"vacuum_step_hafnia_less_silica_eV": -1.532, "slab_gap_eV": 3.015, "highest_filled_state_shares": {"Si": 0.0, "O": 0.75, "Hf": 0.02, "Sn": 0.0, "Te": 0.22}, "lowest_empty_state_shares": {"Si": 0.04, "O": 0.57, "Hf": 0.03, "Sn": 0.25, "Te": 0.11}, "threshold_shift_V": -0.87, "largest_force_left_eV_per_angstrom": 0.079, "dopants": {"Sn": {"effective_coordination_number": 4.92, "oxygen_bond_angstrom": 2.015, "share_of_its_oxygens_on_Si": 0.56, "share_of_its_oxygens_on_Hf": 0.25}, "Te": {"effective_coordination_number": 3.32, "oxygen_bond_angstrom": 1.924, "share_of_its_oxygens_on_Si": 0.17, "share_of_its_oxygens_on_Hf": 0.5}}, "Si_O_Si_bridges": 42, "oxygens_on_one_Si": 12, "O_O_bonds": 0}, "structure_from_the_learned_potentials": {"cell_angstrom": [10.5, 10.5, 30.0], "elements": "Si O O O O O Si Si Si O O Si O O O O Si O Si O O Si Si O O O Si O O Si O O Si Si O Si O Si O O Si Si Si O O O O O Si O O O O O O O O O Si O O O Si O Si O Si O O O Si O Hf Hf Hf O O O O O O O O O O O O Hf Hf Hf O O Hf Hf Hf O Hf Hf O Hf Hf O O O O O Hf O O O Hf Hf O Hf O O O Hf O Hf O O O O O O O O Hf O O O O O O Hf Hf Hf O Hf O O O O O O O Sn Te O O O O O Sn Te O O O O Sn O Te O O Sn O Te", "tags": "111000101110100101011000000101000111100011001001010100101011011010010101222211222112211111121122212121211122111121112212211112222212212122211122111111111111111111111111", "positions_angstrom": [[9.821, 5.79, 12.776], [8.839, 5.142, 9.997], [4.8, 7.599, 12.148], [1.648, 9.165, 5.762], [3.771, 7.743, 5.384], [7.476, 1.032, 6.025], [3.864, 0.912, 11.456], [8.667, 5.42, 8.438], [8.531, 7.762, 17.067], [2.271, 0.817, 11.718], [6.628, 3.893, 10.788], [5.131, 8.196, 6.171], [4.244, 7.805, 16.436], [7.151, 5.95, 8.319], [3.136, 3.356, 7.328], [6.761, 6.534, 10.869], [9.757, 3.975, 6.416], [8.342, 5.159, 12.45], [4.71, 3.02, 7.3], [4.545, 2.394, 11.383], [1.786, 4.358, 9.523], [0.182, 9.459, 6.378], [2.316, 7.725, 6.081], [6.136, 0.165, 8.048], [9.752, 8.157, 6.041], [8.655, 4.036, 7.605], [6.038, 0.501, 6.488], [8.878, 9.675, 11.856], [9.465, 2.635, 5.611], [1.707, 4.796, 11.101], [4.958, 1.707, 6.362], [1.26, 6.576, 5.662], [10.224, 6.617, 6.226], [3.352, 7.276, 11.533], [2.274, 8.102, 12.393], [5.764, 2.624, 10.319], [7.104, 8.218, 12.867], [5.891, 5.716, 7.33], [1.317, 1.88, 8.629], [0.708, 3.971, 7.133], [5.886, 10.451, 9.641], [7.581, 5.166, 11.025], [0.189, 0.71, 8.788], [9.818, 6.382, 7.798], [6.346, 9.06, 10.36], [0.458, 9.828, 7.954], [9.933, 0.17, 5.662], [6.651, 1.249, 10.316], [9.016, 1.282, 6.379], [1.736, 3.464, 12.009], [6.062, 6.858, 6.156], [10.477, 0.389, 10.336], [9.345, 1.273, 7.999], [4.539, 5.926, 8.221], [3.465, 7.743, 9.989], [2.402, 7.455, 7.691], [9.595, 7.351, 13.198], [9.585, 5.311, 5.488], [10.018, 0.323, 11.879], [4.995, 2.669, 14.979], [4.741, 8.423, 7.742], [2.998, 5.7, 11.478], [8.62, 8.685, 13.124], [5.104, 2.772, 8.844], [6.252, 7.917, 11.527], [5.697, 9.625, 5.665], [1.774, 3.389, 8.198], [0.392, 5.676, 11.547], [5.662, 4.224, 6.73], [2.56, 3.757, 16.357], [3.788, 7.325, 8.498], [4.316, 0.155, 10.068], [4.461, 4.504, 24.176], [7.961, 9.757, 24.194], [6.21, 1.84, 23.079], [7.961, 0.725, 22.802], [2.708, 7.343, 21.0], [9.111, 6.258, 16.54], [6.212, 8.462, 24.563], [4.462, 3.251, 22.591], [7.964, 8.506, 22.608], [9.654, 4.626, 20.781], [2.825, 9.845, 20.727], [6.208, 5.652, 24.608], [6.207, 0.406, 24.615], [8.424, 7.523, 18.711], [8.003, 2.154, 18.962], [2.622, 6.037, 19.429], [4.525, 8.641, 20.482], [3.466, 9.68, 16.652], [6.254, 7.486, 20.945], [4.461, 0.724, 22.794], [9.86, 6.105, 19.409], [0.942, 3.461, 20.511], [4.46, 9.758, 24.191], [0.96, 0.725, 22.794], [0.96, 4.506, 24.181], [7.89, 3.512, 20.468], [4.463, 8.504, 22.607], [6.333, 0.929, 19.074], [7.959, 4.504, 24.179], [9.669, 7.34, 20.971], [2.711, 0.408, 24.612], [6.371, 1.229, 16.973], [6.115, 9.93, 20.457], [2.754, 4.622, 20.835], [2.712, 7.094, 23.088], [9.707, 3.212, 24.554], [9.816, 2.041, 20.85], [1.002, 7.37, 19.064], [4.542, 3.541, 20.474], [0.99, 8.803, 20.515], [9.714, 8.465, 24.564], [7.888, 8.722, 20.437], [8.401, 4.747, 18.581], [3.984, 4.668, 18.596], [7.961, 5.98, 22.796], [9.71, 1.843, 23.083], [9.67, 9.83, 20.679], [9.712, 7.095, 23.089], [2.712, 5.653, 24.609], [0.961, 4.891, 19.003], [10.131, 0.906, 16.935], [4.257, 9.957, 18.538], [6.289, 2.074, 20.917], [2.712, 3.213, 24.546], [0.956, 3.252, 22.597], [9.712, 0.408, 24.616], [2.711, 1.841, 23.077], [7.96, 3.252, 22.594], [4.19, 7.317, 18.952], [9.71, 5.653, 24.609], [0.962, 5.977, 22.795], [1.008, 10.196, 19.023], [0.961, 8.503, 22.607], [9.691, 0.741, 19.168], [0.961, 9.759, 24.19], [6.211, 7.095, 23.087], [6.21, 3.21, 24.548], [2.741, 0.827, 19.321], [6.222, 4.562, 20.346], [7.002, 7.932, 16.511], [4.462, 5.977, 22.79], [2.711, 8.465, 24.561], [1.023, 2.235, 18.836], [5.052, 5.264, 16.122], [1.893, 9.563, 15.21], [1.14, 2.323, 16.772], [4.368, 3.6, 16.874], [0.43, 10.211, 13.152], [2.605, 2.095, 20.929], [4.498, 2.03, 19.107], [0.904, 1.769, 14.815], [2.636, 0.983, 17.168], [0.425, 2.951, 13.326], [8.541, 4.444, 16.723], [10.249, 3.804, 16.636], [4.702, 10.329, 15.364], [9.613, 1.816, 12.397], [9.759, 8.715, 16.736], [2.43, 9.889, 13.181], [10.332, 4.746, 13.94], [6.042, 1.125, 15.126], [8.699, 9.578, 14.478], [4.339, 0.057, 12.801], [10.381, 10.107, 15.398], [7.98, 10.132, 18.852], [5.487, 6.8, 17.388]]}, "structure_after_r2SCAN": {"cell_angstrom": [10.5, 10.5, 30.0], "elements": "Si O O O O O Si Si Si O O Si O O O O Si O Si O O Si Si O O O Si O O Si O O Si Si O Si O Si O O Si Si Si O O O O O Si O O O O O O O O O Si O O O Si O Si O Si O O O Si O Hf Hf Hf O O O O O O O O O O O O Hf Hf Hf O O Hf Hf Hf O Hf Hf O Hf Hf O O O O O Hf O O O Hf Hf O Hf O O O Hf O Hf O O O O O O O O Hf O O O O O O Hf Hf Hf O Hf O O O O O O O Sn Te O O O O O Sn Te O O O O Sn O Te O O Sn O Te", "tags": "111000101110100101011000000101000111100011001001010100101011011010010101222211222112211111121122212121211122111121112212211112222212212122211122111111111111111111111111", "positions_angstrom": [[9.892, 5.569, 12.805], [8.894, 5.103, 9.981], [4.916, 7.545, 12.104], [1.648, 9.165, 5.762], [3.771, 7.743, 5.384], [7.476, 1.032, 6.025], [3.95, 0.914, 11.454], [8.667, 5.42, 8.438], [9.045, 7.257, 16.89], [2.364, 0.764, 11.749], [6.629, 3.935, 10.746], [5.131, 8.196, 6.171], [4.694, 7.183, 16.319], [7.151, 5.95, 8.319], [3.136, 3.356, 7.328], [6.968, 6.569, 10.909], [9.757, 3.975, 6.416], [8.412, 4.982, 12.448], [4.71, 3.02, 7.3], [4.596, 2.4, 11.376], [1.819, 4.38, 9.492], [0.182, 9.459, 6.378], [2.316, 7.725, 6.081], [6.136, 0.165, 8.048], [9.752, 8.157, 6.041], [8.655, 4.036, 7.605], [6.038, 0.501, 6.488], [9.092, 9.474, 11.891], [9.465, 2.635, 5.611], [1.802, 4.767, 11.074], [4.958, 1.707, 6.362], [1.26, 6.576, 5.662], [10.224, 6.617, 6.226], [3.45, 7.251, 11.519], [2.422, 8.086, 12.409], [5.796, 2.641, 10.3], [7.18, 8.235, 12.901], [5.891, 5.716, 7.33], [1.317, 1.88, 8.629], [0.708, 3.971, 7.133], [5.945, 10.458, 9.642], [7.66, 5.131, 11.031], [0.189, 0.71, 8.788], [9.818, 6.382, 7.798], [6.438, 9.078, 10.372], [0.458, 9.828, 7.954], [9.933, 0.17, 5.662], [6.699, 1.271, 10.303], [9.016, 1.282, 6.379], [1.922, 3.404, 11.912], [6.062, 6.858, 6.156], [10.521, 0.359, 10.347], [9.345, 1.273, 7.999], [4.539, 5.926, 8.221], [3.5, 7.754, 9.988], [2.402, 7.455, 7.691], [9.638, 7.125, 13.269], [9.585, 5.311, 5.488], [10.196, 0.157, 11.922], [5.407, 2.052, 14.763], [4.741, 8.423, 7.742], [3.078, 5.684, 11.447], [8.745, 8.504, 13.156], [5.104, 2.772, 8.844], [6.366, 7.923, 11.531], [5.697, 9.625, 5.665], [1.774, 3.389, 8.198], [0.464, 5.565, 11.582], [5.662, 4.224, 6.73], [3.232, 3.367, 16.169], [3.788, 7.325, 8.498], [4.379, 0.149, 10.071], [5.261, 4.115, 23.923], [8.761, 9.368, 23.942], [7.011, 1.451, 22.827], [8.761, 0.336, 22.549], [3.492, 6.946, 20.732], [9.471, 5.777, 16.221], [7.012, 8.073, 24.311], [5.262, 2.862, 22.339], [8.765, 8.117, 22.356], [10.451, 4.236, 20.562], [3.574, 9.467, 20.523], [7.009, 5.263, 24.356], [7.008, 0.017, 24.363], [9.122, 7.033, 18.524], [8.787, 1.768, 18.646], [3.417, 5.602, 19.189], [5.283, 8.242, 20.227], [3.945, 9.106, 16.477], [7.051, 7.124, 20.722], [5.261, 0.335, 22.541], [10.653, 5.688, 19.184], [1.729, 3.053, 20.265], [5.26, 9.37, 23.938], [1.76, 0.336, 22.542], [1.761, 4.117, 23.929], [8.681, 3.107, 20.218], [5.263, 8.115, 22.355], [7.157, 0.537, 18.745], [8.759, 4.115, 23.927], [10.481, 6.954, 20.718], [3.511, 0.019, 24.359], [6.998, 0.664, 16.644], [6.852, 9.525, 20.08], [3.555, 4.216, 20.597], [3.512, 6.705, 22.836], [10.507, 2.823, 24.302], [10.578, 1.655, 20.601], [1.794, 6.953, 18.802], [5.336, 3.108, 20.204], [1.772, 8.387, 20.265], [10.514, 8.076, 24.312], [8.654, 8.323, 20.191], [9.228, 4.301, 18.352], [4.77, 4.243, 18.329], [8.762, 5.591, 22.543], [10.51, 1.454, 22.831], [10.459, 9.438, 20.445], [10.512, 6.706, 22.837], [3.513, 5.264, 24.356], [1.75, 4.468, 18.774], [10.782, 0.54, 16.695], [4.787, 9.384, 18.282], [7.116, 1.661, 20.644], [3.512, 2.824, 24.294], [1.756, 2.863, 22.345], [10.512, 0.019, 24.363], [3.511, 1.452, 22.825], [8.76, 2.864, 22.342], [5.097, 6.802, 18.79], [10.511, 5.264, 24.357], [1.762, 5.588, 22.543], [1.772, 9.748, 18.732], [1.761, 8.114, 22.355], [10.485, 0.339, 18.954], [1.761, 9.37, 23.938], [7.012, 6.706, 22.835], [7.01, 2.821, 24.296], [3.5, 0.408, 19.067], [7.007, 4.144, 20.098], [7.498, 7.589, 16.489], [5.262, 5.588, 22.538], [3.511, 8.076, 24.309], [1.762, 1.805, 18.584], [5.657, 4.708, 15.728], [2.261, 9.228, 15.139], [1.871, 1.898, 16.511], [5.044, 3.101, 16.542], [0.625, 9.977, 13.185], [3.386, 1.701, 20.665], [5.29, 1.544, 18.872], [1.714, 1.545, 14.522], [3.382, 0.571, 16.908], [0.784, 2.746, 13.298], [9.216, 3.922, 16.512], [10.965, 3.41, 16.358], [5.224, 9.669, 15.172], [9.841, 1.619, 12.556], [10.306, 8.152, 16.495], [2.653, 9.861, 13.215], [10.422, 4.455, 13.9], [6.488, 0.514, 14.835], [8.9, 9.37, 14.525], [4.505, 0.05, 12.768], [10.725, 9.641, 15.29], [8.795, 9.722, 18.595], [6.083, 6.22, 17.119]]}, "run_times": ["melt and quench of 2 cells with the learned potential PET-MAD, 64 runs (168 atoms): 2,907 to 5,144 s each on 4 vCPUs (AMD EPYC).", "r²SCAN relaxation, 128 runs (168 atoms): 144 to 926 s each on 16 vCPUs (AMD EPYC, Intel Xeon).", "HSE06 single point, 4 runs (168 atoms): 432 to 620 s each on 16 vCPUs (AMD EPYC)."]}